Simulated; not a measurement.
{"formula": "CsCu3O2", "space_group": "P-3m1", "property": "orbital make-up of the electronic states", "method": {"name": "r²SCAN, with Löwdin's projections of the states", "program": "our DFT code", "known_error": "In our tests on 61 crystals, our DFT code and VASP agreed within 0.05 eV on a centre and 1 point on a share nine times in ten, but another choice of orbitals often changes a share by 10 to 60% of itself, and typically moves a centre by 0.1 eV, or by 0.3 for an early metal's d and 0.7 for a metal's p."}, "notes": ["Our DFT code projects the states on free atoms' orbitals, made orthogonal by Löwdin's method, and our own script averages over energy, so counts and shares are approximate.", "A shell's centre is the mean energy of the middle 80% of its filled states, over all its element's atoms, and its marks are the means around their 10% and 90% points. Its count includes its share of the bonds, so a formally empty shell has one too.", "What a shell has below the lowest energy that is counted, as in the 2s bands of N, O and F, is left out, so its count can be short.", "Energies are from the valence-band top, and states are counted down to −12 eV, or −17 for Cs 5p. A shell may have gaps between its marks, so its centre is a mean and needn't be a level. Weight in a distant band can pull a mark far out, and the centre too.", "The shares of the highest filled and the lowest empty state are means over any states that are degenerate with them. Those within 0.3 eV can differ, since a flatter band nearby can outweigh that state.", "The empty d shell of Cs isn't projected on, so the other atoms' shares take in part of that weight.", "These states are calculated without spin–orbit coupling, which would split Cs 5p.", "The remaining notes are on the crystal's structure and ground state.", "r²SCAN puts Cu's and Ag's filled d levels too high, so such a compound's gap is typically 0.8 to 1.5 eV too narrow, and can close."], "caution": "Some of these results are doubtful; see the notes after them.", "structure": {"cell": {"a": 5.106, "c": 5.59}, "sites": [["Cs", "1a", 0, 0, 0], ["Cu", "3f", 0.5, 0, 0.5], ["O", "2d", "1/3", "2/3", 0.3047]], "relaxed_in": "r²SCAN", "starting_structure": "a measured one from the Crystallography Open Database"}, "values": {"filled_shells": {"Cs 5p": {"electrons_per_atom": 6.0, "centre_eV": -8.85, "lower_mark_eV": -9.0, "upper_mark_eV": -8.5}, "Cu 3d": {"electrons_per_atom": 9.6, "centre_eV": -2.32, "lower_mark_eV": -4.5, "upper_mark_eV": -1.2}, "O 2p": {"electrons_per_atom": 5.1, "centre_eV": -4.78, "lower_mark_eV": -6.3, "upper_mark_eV": -1.3}}, "shares_within_0.3_eV_of_the_valence_band_top_percent": {"Cu 3d": 64, "O 2p": 24, "the rest": 12}, "shares_within_0.3_eV_of_the_conduction_band_bottom_percent": {"Cu 3d": 19, "O 2p": 12, "the rest": 69}, "shares_of_the_highest_filled_state_percent": {"Cu 3d": 64, "O 2p": 26, "the rest": 10}, "shares_of_the_lowest_empty_state_percent": {"Cu 3d": 34, "O 2p": 14, "the rest": 52}}, "ground_state": {"method": "r²SCAN", "program": "our DFT code", "energy_above_hull_meV_per_atom": 0, "magnetic_order": "none"}, "notes_on_the_results": {"notes": ["The highest energy at which Cs 5p holds most of the states is −8.71 eV, and the next band begins 2.20 eV above that.", "The rest of the states lies in shells that aren't named, such as most elements' outer s, or in no orbital, as between the atoms. At the conduction-band bottom it is so large that the named shells are a poor description. Most metals' empty p shells aren't projected on, so their neighbours' counts and shares take in part of that weight."]}, "run_times": {"this_property": ["Our DFT code, r²SCAN single point with density of states (6 atoms, 180 k-points, 1,690-point k-mesh for the density of states): 22 s on 4 vCPUs (AMD EPYC)."]}}